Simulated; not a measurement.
{"formula": "AuTaS2", "space_group": "P-6m2", "property": "Raman spectrum", "method": {"name": "harmonic modes at Γ, from force constants by perturbation theory in r²SCAN", "program": "The DFT code, with our own scripts for the modes and their symmetries", "known_error": "In our tests on 8 metals, half of 23 measured Raman lines were met within 2.1%, but three were 13 to 15% off."}, "notes": ["Only a few kinds of bond are examined in naming a mode's motion, so it may also stretch others.", "The lines' areas aren't calculated.", "The k-points can move a metal's low modes far: in our tests a denser mesh raised one by half in one metal, and made a large imaginary one real in another.", "The values leave out spin–orbit coupling."], "caution": "Some of these results are doubtful; see the notes after them.", "values": {"lines_allowed_by_symmetry": 4, "strongest_line_cm-1": null, "strongest_line_percent_of_area": null, "strongest_line_efficiency_1e-9_per_cm_per_sr": null, "total_efficiency_1e-9_per_cm_per_sr": null, "lines": [{"frequency_cm-1": 75, "symmetry": "E′", "kinetic_energy_and_motion": "Au 55%, Ta 36%"}, {"frequency_cm-1": 277, "symmetry": "E″", "kinetic_energy_and_motion": "S 100%"}, {"frequency_cm-1": 342, "symmetry": "E′", "kinetic_energy_and_motion": "S 77%, Ta 23%; stretches Ta–S"}, {"frequency_cm-1": 453, "symmetry": "A1′", "kinetic_energy_and_motion": "S 100%; stretches Ta–S and Au–S"}], "optical_modes_by_where_symmetry_allows_them": {"Raman": "A1′ + E″", "infrared": "2A2″", "Raman and infrared": "2E′"}}, "structure": {"cell": {"a": 3.328, "c": 7.744}, "sites": [["Au", "1a", 0, 0, 0], ["Ta", "1d", "1/3", "2/3", 0.5], ["S", "2g", 0, 0, 0.301]], "relaxed_in": "r²SCAN", "starting_structure": "a calculated one, made by putting other elements into a structure from the Materials Project or the Crystallography Open Database and relaxing it with the learned potential PET-OMat"}, "ground_state": {"method": "r²SCAN", "program": "dft", "energy_above_hull_meV_per_atom": 2, "magnetic_order": "none"}, "notes_on_the_results": {"notes": ["In r²SCAN the crystal has no gap, so any laser would be in resonance.", "A separate calculation of its harmonic spectrum, by frozen waves, found no imaginary mode at its own wavevectors."]}, "run_times": {"this_property": ["r²SCAN DFPT Γ-point phonons with their ground state (4 atoms, 3,600 k-points): 2.5 min on 16 vCPUs (AMD EPYC)."]}}